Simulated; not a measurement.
{"material": "amorphous Zr₀.₇La₀.₃O₁.₈₅ on 4H-SiC", "family": "amorphous insulators on GaN and silicon carbide", "design": {"channel": "4H-SiC", "host": "Zr", "guest": "La", "share": 0.3, "nitrogen": 0}, "what": "one cell of amorphous Zr₀.₇La₀.₃O₁.₈₅", "formula": "La10Zr24O63", "method": "Quenched from the melt with the learned potential PET-MAD, which also gave the vibrations, and relaxed with its cell in r²SCAN (our DFT code). The gap with vibrations is from one snapshot, so its difference from the gap at rest is noisy. A gap is at Γ. It passes over one filled level for every 20 anions, and up to as many empty ones that are spread over fewer than ten atoms. The optical permittivity is from r²SCAN in VASP.", "check_against_measurements": {"summary": "Barriers for holes were compared with 18 photoemission values from three groups, mostly of simple oxides on GaN. A change of insulator within one group's values was 0.63 eV off, against 1.03 eV for predicting no change, but among the metal oxides alone it was hardly better than predicting no change. Barriers for electrons failed the same check (1.6 eV off, no better than no change), and oxynitrides, the interface's own dipole and the other properties are unchecked.", "properties": {"barrier for holes": {"bar": "missed, with an error in a change of 0.63 eV, where 0.5 was allowed and predicting no change gives 1.03", "least_change_taken_as_resolved": "0.65 eV"}}, "failed": {"barrier for electrons": "an error in a change of 1.63 eV, against a bar of 0.50 and 1.60 for predicting no change"}}, "known_limit": "Against 12 measured cases on GaN and SiC, ten of this method's conduction edges were within about 0.8 eV, as often high as low. MgO's was about 3 eV too low, and that of an oxide of Al and Ti 1.5 eV too high. So a change in the barrier for electrons between insulators was no better than predicting none.", "caveats": ["By our own rule, a cell is partly crystallised if its cations' strongest Bragg peak is over half a perfect crystal's. Glassy ones have 0.15 to 0.4 of it, and some lie between.", "The hybrid's gaps of these glasses can miss those of real films by about 2 eV either way. Silica's is 9.9 eV against a measured 8.9 (Afanas'ev and Stesmans, 2000), and MgO's barriers on GaN are 2.3 eV for holes and 0.1 for electrons, against a measured 1.2 and 2.8 (Supardan and colleagues, 2019)."], "quench_ps": 13.8, "partly_crystallised": false, "density_g_cm3": 5.249, "optical_permittivity_zz": 4.107, "gap_ev": {"r2scan": 4.378, "hse06": 5.45, "dielectric_dependent_pbe0": 6.151, "dielectric_dependent_pbe0_with_vibrations": 5.865}, "cations": {"La": {"anions_around": 7.0, "median_bond_angstrom": 2.482}, "Zr": {"anions_around": 5.875, "median_bond_angstrom": 2.088}}, "largest_force_left_ev_angstrom": 0.051, "structure_from_learned_potential": {"lattice_angstrom": [[11.317, 0.0, 0.0], [0.0, 11.317, 0.0], [0.0, 0.0, 11.317]], "sites_fractional": [["O", 0.0979, 0.7384, 0.3366], ["Zr", 0.353, 0.5039, 0.1672], ["O", 0.595, 0.3119, 0.002], ["O", 0.2393, 0.2877, 0.723], ["Zr", 0.3573, 0.9021, 0.2596], ["Zr", 0.2931, 0.993, 0.9955], ["O", 0.7864, 0.3818, 0.1302], ["Zr", 0.265, 0.9403, 0.5059], ["O", 0.5939, 0.195, 0.4506], ["O", 0.3601, 0.3902, 0.0016], ["La", 0.9981, 0.7729, 0.6664], ["O", 0.678, 0.688, 0.3189], ["O", 0.5512, 0.5569, 0.9058], ["O", 0.986, 0.7796, 0.0929], ["O", 0.0914, 0.3054, 0.2352], ["La", 0.511, 0.7426, 0.0345], ["Zr", 0.2953, 0.8243, 0.7587], ["Zr", 0.456, 0.22, 0.3567], ["O", 0.4151, 0.1206, 0.9102], ["Zr", 0.6276, 0.0139, 0.1586], ["O", 0.9588, 0.5046, 0.2995], ["O", 0.4424, 0.4271, 0.7228], ["O", 0.53, 0.165, 0.196], ["La", 0.8695, 0.1506, 0.629], ["O", 0.3227, 0.5628, 0.339], ["O", 0.1105, 0.0195, 0.0155], ["O", 0.1923, 0.8122, 0.6002], ["O", 0.5051, 0.1519, 0.6954], ["O", 0.224, 0.0199, 0.8188], ["Zr", 0.8512, 0.5484, 0.8537], ["O", 0.9812, 0.5003, 0.9885], ["O", 0.1304, 0.48, 0.4834], ["La", 0.1296, 0.2555, 0.4465], ["O", 0.1389, 0.7962, 0.8359], ["O", 0.0095, 0.2004, 0.8184], ["O", 0.8668, 0.6997, 0.5228], ["O", 0.4404, 0.7483, 0.2241], ["O", 0.4505, 0.9605, 0.1161], ["O", 0.2327, 0.8649, 0.1294], ["Zr", 0.7688, 0.2286, 0.008], ["Zr", 0.3739, 0.5083, 0.8637], ["La", 0.8838, 0.4771, 0.538], ["La", 0.3334, 0.4847, 0.5557], ["O", 0.5103, 0.5815, 0.5214], ["O", 0.7557, 0.628, 0.0017], ["O", 0.7283, 0.1703, 0.8064], ["Zr", 0.8473, 0.0587, 0.3334], ["O", 0.9561, 0.2457, 0.0488], ["Zr", 0.1273, 0.5702, 0.331], ["Zr", 0.0315, 0.0282, 0.8512], ["O", 0.8853, 0.968, 0.9335], ["O", 0.9841, 0.9716, 0.6923], ["O", 0.2183, 0.1004, 0.569], ["O", 0.6153, 0.7947, 0.5113], ["O", 0.7357, 0.5514, 0.713], ["O", 0.7711, 0.3299, 0.5978], ["O", 0.3353, 0.6212, 0.0152], ["Zr", 0.654, 0.4824, 0.045], ["La", 0.5728, 0.0028, 0.5248], ["O", 0.9284, 0.1786, 0.4299], ["O", 0.2765, 0.1444, 0.1062], ["O", 0.3896, 0.8658, 0.9078], ["La", 0.1292, 0.6501, 0.9844], ["O", 0.6671, 0.9557, 0.3203], ["O", 0.7911, 0.9881, 0.5013], ["O", 0.3365, 0.3052, 0.4614], ["O", 0.894, 0.728, 0.8454], ["La", 0.6329, 0.3534, 0.7369], ["Zr", 0.9648, 0.4147, 0.1463], ["O", 0.1626, 0.5249, 0.1595], ["O", 0.3819, 0.6702, 0.7456], ["O", 0.0168, 0.0555, 0.241], ["O", 0.0173, 0.3136, 0.6095], ["O", 0.3953, 0.8292, 0.4288], ["Zr", 0.5142, 0.691, 0.3845], ["O", 0.7755, 0.3903, 0.8988], ["Zr", 0.0654, 0.873, 0.2296], ["O", 0.1966, 0.9503, 0.341], ["Zr", 0.5877, 0.0584, 0.8302], ["O", 0.1956, 0.5007, 0.83], ["O", 0.9772, 0.5129, 0.7286], ["O", 0.403, 0.0497, 0.3821], ["O", 0.7772, 0.1237, 0.177], ["Zr", 0.8411, 0.8107, 0.997], ["Zr", 0.3239, 0.1337, 0.7166], ["Zr", 0.7727, 0.8007, 0.4133], ["Zr", 0.092, 0.1627, 0.129], ["O", 0.5315, 0.5432, 0.154], ["La", 0.5913, 0.6929, 0.6905], ["O", 0.3937, 0.339, 0.2192], ["O", 0.8985, 0.8826, 0.3095], ["O", 0.62, 0.9107, 0.749], ["O", 0.3813, 0.9523, 0.6511], ["Zr", 0.4348, 0.2396, 0.0623], ["O", 0.6848, 0.8606, 0.0701], ["Zr", 0.084, 0.3608, 0.7658], ["O", 0.6489, 0.0886, 0.995]]}, "structure_after_r2scan": {"lattice_angstrom": [[11.346, 0.019, -0.094], [0.019, 11.135, -0.131], [-0.094, -0.131, 11.487]], "sites_fractional": [["O", 0.1102, 0.7412, 0.3457], ["Zr", 0.3523, 0.5151, 0.164], ["O", 0.5941, 0.3137, 0.9979], ["O", 0.244, 0.287, 0.7272], ["Zr", 0.3552, 0.9075, 0.2587], ["Zr", 0.2945, 0.9948, 0.9967], ["O", 0.7881, 0.3866, 0.1242], ["Zr", 0.2576, 0.9244, 0.5082], ["O", 0.5878, 0.2094, 0.4523], ["O", 0.3567, 0.3936, 0.9989], ["La", 0.9971, 0.7564, 0.6724], ["O", 0.6754, 0.6881, 0.3248], ["O", 0.546, 0.5637, 0.9066], ["O", 0.9834, 0.7823, 0.1003], ["O", 0.091, 0.307, 0.2351], ["La", 0.5125, 0.7472, 0.0352], ["Zr", 0.2922, 0.8247, 0.7613], ["Zr", 0.4558, 0.2317, 0.3495], ["O", 0.419, 0.1188, 0.9128], ["Zr", 0.6287, 0.0202, 0.1596], ["O", 0.9588, 0.5089, 0.2972], ["O", 0.4437, 0.4278, 0.7219], ["O", 0.5342, 0.1764, 0.1922], ["La", 0.8768, 0.1451, 0.6303], ["O", 0.3213, 0.5658, 0.3374], ["O", 0.1141, 0.022, 0.01], ["O", 0.188, 0.7987, 0.6036], ["O", 0.506, 0.1425, 0.6964], ["O", 0.2281, 0.0202, 0.8182], ["Zr", 0.8506, 0.5445, 0.8526], ["O", 0.9829, 0.4974, 0.9847], ["O", 0.127, 0.4793, 0.4812], ["La", 0.133, 0.2445, 0.4425], ["O", 0.135, 0.8086, 0.8391], ["O", 0.0153, 0.1936, 0.8153], ["O", 0.864, 0.6927, 0.5242], ["O", 0.4363, 0.7477, 0.2249], ["O", 0.45, 0.9621, 0.1177], ["O", 0.2276, 0.8711, 0.1336], ["Zr", 0.7712, 0.2303, 0.0061], ["Zr", 0.3716, 0.5084, 0.8628], ["La", 0.893, 0.4669, 0.5284], ["La", 0.3305, 0.4875, 0.5584], ["O", 0.5048, 0.5822, 0.5181], ["O", 0.7556, 0.6306, 0.9964], ["O", 0.7289, 0.1616, 0.8005], ["Zr", 0.8466, 0.0585, 0.3332], ["O", 0.9565, 0.2459, 0.0475], ["Zr", 0.13, 0.5683, 0.3309], ["Zr", 0.0345, 0.0163, 0.8487], ["O", 0.8886, 0.9665, 0.9326], ["O", 0.9812, 0.9601, 0.6903], ["O", 0.2223, 0.0934, 0.5689], ["O", 0.6123, 0.8002, 0.5128], ["O", 0.7298, 0.5528, 0.7194], ["O", 0.7779, 0.327, 0.5975], ["O", 0.331, 0.6259, 0.0131], ["Zr", 0.653, 0.485, 0.0403], ["La", 0.567, 0.0128, 0.5143], ["O", 0.9297, 0.1787, 0.4307], ["O", 0.277, 0.1502, 0.1046], ["O", 0.3853, 0.8611, 0.9109], ["La", 0.1254, 0.655, 0.9839], ["O", 0.6703, 0.9589, 0.3173], ["O", 0.7845, 0.9921, 0.5025], ["O", 0.3327, 0.3073, 0.4566], ["O", 0.9093, 0.721, 0.8557], ["La", 0.6345, 0.3479, 0.7283], ["Zr", 0.9677, 0.4189, 0.1434], ["O", 0.1596, 0.5293, 0.1578], ["O", 0.3747, 0.6659, 0.7435], ["O", 0.0123, 0.0539, 0.2354], ["O", 0.0272, 0.3072, 0.6081], ["O", 0.3933, 0.8352, 0.4269], ["Zr", 0.512, 0.6923, 0.3848], ["O", 0.7733, 0.3863, 0.8961], ["Zr", 0.0648, 0.8722, 0.239], ["O", 0.1969, 0.9624, 0.3457], ["Zr", 0.5906, 0.0526, 0.8344], ["O", 0.1931, 0.5051, 0.8277], ["O", 0.974, 0.5084, 0.7258], ["O", 0.4116, 0.0579, 0.3673], ["O", 0.7788, 0.1265, 0.1807], ["Zr", 0.841, 0.8112, 0.9994], ["Zr", 0.3254, 0.1298, 0.7172], ["Zr", 0.7713, 0.8014, 0.4212], ["Zr", 0.0908, 0.1612, 0.1274], ["O", 0.5327, 0.5461, 0.1489], ["La", 0.5836, 0.6915, 0.6923], ["O", 0.3919, 0.3488, 0.215], ["O", 0.9036, 0.8809, 0.3252], ["O", 0.6197, 0.8889, 0.7802], ["O", 0.3787, 0.9418, 0.6505], ["Zr", 0.4341, 0.2452, 0.0604], ["O", 0.688, 0.8637, 0.0742], ["Zr", 0.0863, 0.3574, 0.766], ["O", 0.654, 0.0889, 0.9959]]}, "run_times": ["r²SCAN and HSE06 on the channel's crystal in our DFT code (8 atoms): 8 s on 16 vCPUs (Intel Xeon).", "melt, quench and vibrations of the glass with PET-MAD, 6 runs (97 atoms): 1,274 to 2,112 s each on 4 vCPUs (AMD EPYC, Intel Xeon).", "r²SCAN relaxation of the glass in our DFT code, 6 runs (97 atoms): 145 to 419 s each on 16 vCPUs (AMD EPYC).", "levels of the glass in our DFT code, once with HSE06 and twice with dielectric-dependent PBE0, 6 runs (97 atoms): 240 to 477 s each on 16 vCPUs (AMD EPYC, Intel Xeon).", "melt and quench of the insulator on the channel with PET-MAD, 10 runs (274 atoms): 1,024 to 1,807 s each on 16 vCPUs (AMD EPYC).", "r²SCAN relaxation of the stack in our DFT code, 10 runs (370 atoms): 224 to 749 s each on 16 vCPUs (AMD EPYC, Intel Xeon)."]}